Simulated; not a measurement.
{"formula": "Ca2Au6GeSi", "space_group": "Pmmn", "property": "Mössbauer parameters", "of": {"nucleus": "197Au"}, "method": {"name": "r²SCAN", "program": "dft", "known_error": "Those of linear gold(I) were 11 to 38% too small, and those of square-planar gold(III) up to 1.9 mm/s off, most of all where the measured one is near zero."}, "notes": ["Spin–orbit coupling is left out, which can move the gradients at and beside Au. In our tests it moved some heavy elements' by next to nothing, and Bi's in Bi₂Se₃ by over half.", "The line was fitted to shifts from −1.47 to +2.45 mm/s, so one outside that range may be further off."], "values": {"sites": {"Au1": {"isomer_shift_mm_per_s": null, "quadrupole_splitting_mm_per_s": -2.13, "Vzz_1e21_V_per_m2": -18.4, "asymmetry": 0.76, "Vzz_axis": "at 34° to its shortest bond (to Si)"}, "Au2": {"isomer_shift_mm_per_s": null, "quadrupole_splitting_mm_per_s": 2.46, "Vzz_1e21_V_per_m2": 23.2, "asymmetry": 0.09, "Vzz_axis": "at 55° to its shortest bond (to Si)"}, "Au3": {"isomer_shift_mm_per_s": null, "quadrupole_splitting_mm_per_s": 4.61, "Vzz_1e21_V_per_m2": 42.3, "asymmetry": 0.42, "Vzz_axis": "along b"}}}, "structure": {"origin_choice": 2, "cell": {"a": 5.652, "b": 8.529, "c": 8.944}, "sites": [["Ca", "4e", 0.25, 0.5036, 0.2339], ["Au", "4e", 0.25, 0.007, 0.629], ["Au", "4f", 0.0044, 0.25, 0.4839], ["Au", "4f", 0.5025, 0.25, 0.02], ["Ge", "2a", 0.25, 0.25, 0.7873], ["Si", "2b", 0.25, 0.75, 0.7562]], "relaxed_in": "r²SCAN", "starting_structure": "a calculated one from the Alexandria database"}, "ground_state": {"method": "r²SCAN", "program": "dft", "energy_above_hull_meV_per_atom": 77, "magnetic_order": "none"}, "notes_on_the_results": {"notes": ["The parameters are for atoms at rest. Velocities are for the γ ray of 77.3 keV. The splitting has the sign of eQVzz, for the ground level's tabulated quadrupole moment Q of +547 mb (Stone, IAEA, INDC(NDS)-0833, 2021). A site's number counts its element's sites in the structure's order.", "At Au1 the isomer shift comes out as +3.60 mm/s.", "At Au2 the isomer shift comes out as +1.78 mm/s.", "At Au3 the isomer shift comes out as +4.47 mm/s.", "By Löwdin's projections in the DFT code, Au1's d orbitals hold 9.62 electrons, and dxy + dx²−y² − (dxz + dyz)/2 − dz² is +0.09, with z along the axis of Vzz; Au2's d orbitals hold 9.70 electrons, and dxy + dx²−y² − (dxz + dyz)/2 − dz² is −0.02, with z along the axis of Vzz; Au3's d orbitals hold 9.65 electrons, and dxy + dx²−y² − (dxz + dyz)/2 − dz² is −0.11, with z along the axis of Vzz. These counts move charge from anions to cations, so they compare only between sites with like neighbours, and to about 0.03 electron. A positive imbalance makes Vzz more positive, but uneven p orbitals, which aren't counted, often outweigh it.", "The isomer shift is against a source in Pt, from the density at the nucleus by a straight line that is fitted to the measured shifts of 12 sites. It misses those by nearly a fifth of their range, so the shift isn't given as a value."]}, "run_times": {"this_property": ["r²SCAN single point with electric field gradients (20 atoms, 432 k-points): 3.1 min on 4 vCPUs (Intel Xeon).", "r²SCAN single point with electric field gradients on a coarser k-mesh as a check (20 atoms, 192 k-points): 2.7 min on 4 vCPUs (Intel Xeon).", "r²SCAN single point (20 atoms, 192 k-points): 60 s on 16 vCPUs (Intel Xeon).", "Together these used 39 vCPU-minutes."]}}